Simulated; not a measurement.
{"formula": "Ca4LaO(BO3)3", "space_group": "Cm", "property": "formation and cohesive energy", "units": {"formation energy": "eV per atom", "cohesive energy": "eV per atom"}, "notes": ["The measured volume is a single paper's, mostly at room temperature, and other papers' can differ from it by 1 or 2%.", "These energies are for 0 K, without zero-point motion, and without spin–orbit coupling unless their method names it.", "The starting structure is a measured one from the Crystallography Open Database, with 18 atoms in the primitive cell.", "A method without structure_from relaxed the crystal itself. Its time sums all of its runs on this crystal, with any search of magnetic orders. A method with structure_from starts from that ground state, whose runs its time leaves out, and so does one with relaxed_again_from, which then relaxes the crystal by its own method. Runs on elements and free atoms, which many crystals share, are mostly left out too. Machines differ, so like runs' times can differ severalfold. K-points are counted before symmetry."], "calculated": {"the local density approximation": [{"method": "LDA", "program": "our DFT code", "notes": ["Its PAW files were made for PBE, and in tests two programs' LDA formation energies typically differed by 0.01 eV per atom, and by 0.02 in oxides."], "values": {"formation energy": -3.294}, "volume_above_measured_percent": -5.6, "vCPU_hours": 0.15, "longest_run": "Our DFT code, LDA single point (18 atoms, 192 k-points): 34 s on 4 vCPUs (Intel Xeon)"}], "GGAs": [{"method": "BLYP", "program": "our DFT code", "values": {"formation energy": -3.147}, "volume_above_measured_percent": 4.5, "vCPU_hours": 0.16, "longest_run": "Our DFT code, BLYP single point (18 atoms, 180 k-points): 34 s on 4 vCPUs (Intel Xeon)"}, {"method": "PBE", "program": "our DFT code", "values": {"formation energy": -2.978}, "volume_above_measured_percent": 1.7, "vCPU_hours": 0.16, "longest_run": "Our DFT code, PBE single point (18 atoms, 180 k-points): 38 s on 4 vCPUs (Intel Xeon)"}, {"method": "PBEsol", "program": "our DFT code", "values": {"formation energy": -3.038}, "volume_above_measured_percent": -2.1, "vCPU_hours": 0.15, "longest_run": "Our DFT code, PBEsol single point (18 atoms, 192 k-points): 32 s on 4 vCPUs (Intel Xeon)"}, {"method": "revPBE", "program": "our DFT code", "values": {"formation energy": -2.845}, "volume_above_measured_percent": 4.6, "vCPU_hours": 0.26, "longest_run": "Our DFT code, revPBE single point (18 atoms, 180 k-points): 40 s on 4 vCPUs (Intel Xeon)"}, {"method": "RPBE", "program": "our DFT code", "values": {"formation energy": -2.835}, "volume_above_measured_percent": 5.6, "vCPU_hours": 0.16, "longest_run": "Our DFT code, RPBE single point (18 atoms, 160 k-points): 35 s on 4 vCPUs (Intel Xeon)"}], "GGAs with dispersion forces": [{"method": "BEEF-vdW", "program": "VASP 6.6.1", "values": {"formation energy": -3.035}, "volume_above_measured_percent": 2.9}, {"method": "optB86b-vdW", "program": "VASP 6.6.1", "values": {"formation energy": -3.156}, "volume_above_measured_percent": -1.0}, {"method": "optB88-vdW", "program": "VASP 6.6.1", "values": {"formation energy": -3.254}, "volume_above_measured_percent": -0.4}, {"method": "PBE+D3", "program": "our DFT code", "values": {"formation energy": -3.051}, "volume_above_measured_percent": -0.7, "vCPU_hours": 0.17, "longest_run": "Our DFT code, PBE+D3 single point (18 atoms, 192 k-points): 35 s on 4 vCPUs (Intel Xeon)"}, {"method": "rev-vdW-DF2", "program": "VASP 6.6.1", "values": {"formation energy": -3.148}, "volume_above_measured_percent": -0.7}, {"method": "revPBE+D3", "program": "our DFT code", "values": {"formation energy": -2.985}, "volume_above_measured_percent": -0.4, "vCPU_hours": 0.19, "longest_run": "Our DFT code, revPBE+D3 single point (18 atoms, 180 k-points): 36 s on 4 vCPUs (Intel Xeon)"}, {"method": "rVV10", "program": "VASP 6.6.1", "values": {"formation energy": -3.171}, "volume_above_measured_percent": 0.9}, {"method": "vdW-DF-cx", "program": "VASP 6.6.1", "values": {"formation energy": -3.093}, "volume_above_measured_percent": -1.6}, {"method": "vdW-DF2", "program": "VASP 6.6.1", "values": {"formation energy": -3.322}, "volume_above_measured_percent": 4.6}, {"method": "vdW-DF3-opt2", "program": "VASP 6.6.1", "values": {"formation energy": -3.177}, "volume_above_measured_percent": -1.3}], "meta-GGAs": [{"method": "LAK", "program": "VASP 6.6.1", "values": {"formation energy": -3.219}, "volume_above_measured_percent": 0.7, "notes_on_the_results": {"notes": ["Its formation energy is from fcc Ca (space group Fm-3m), double hcp La (space group P6_3/mmc, antiferromagnetic in LAK, unlike the real metal), α-rhombohedral B (space group R-3m) and O₂ molecules."]}}, {"method": "MS2", "program": "VASP 6.6.1", "values": {"formation energy": -3.043}, "volume_above_measured_percent": -0.9}, {"method": "revTPSS", "program": "VASP 6.6.1", "notes": ["In our tests this functional took one or more elements, which it isn't run on, to energies that seem too low by over 0.1 eV per atom. A compound could do the same."], "values": {"formation energy": -2.991}, "volume_above_measured_percent": 0.0}, {"method": "r²SCAN", "program": "our DFT code", "values": {"formation energy": -3.215, "cohesive energy": 6.51}, "volume_above_measured_percent": -0.7, "vCPU_hours": 0.2, "longest_run": "Our DFT code, r²SCAN single point (18 atoms, 48 k-points, spin-polarised): 32 s on 4 vCPUs (Intel Xeon)"}, {"method": "r²SCAN", "program": "VASP 6.6.1", "values": {"formation energy": -3.219, "cohesive energy": 6.49}, "volume_above_measured_percent": -0.9}, {"method": "r²SCAN+D3", "program": "our DFT code", "values": {"formation energy": -3.253}, "volume_above_measured_percent": -1.8, "vCPU_hours": 0.18, "longest_run": "Our DFT code, r²SCAN+D3 single point (18 atoms, 48 k-points, spin-polarised): 33 s on 4 vCPUs (Intel Xeon)"}, {"method": "r²SCAN+D4", "program": "our DFT code", "values": {"formation energy": -3.244}, "volume_above_measured_percent": -1.5, "vCPU_hours": 0.21, "longest_run": "Our DFT code, r²SCAN+D4 single point (18 atoms, 48 k-points, spin-polarised): 31 s on 4 vCPUs (Intel Xeon)"}, {"method": "r²SCAN+rVV10", "program": "our DFT code", "values": {"formation energy": -3.256, "cohesive energy": 6.62}, "volume_above_measured_percent": -1.7, "vCPU_hours": 0.22, "longest_run": "Our DFT code, r²SCAN+rVV10 single point with band energies (18 atoms, 48 k-points, bands at 94 k-points): 19 s on 16 vCPUs (AMD EPYC)"}, {"method": "SCAN", "program": "VASP 6.6.1", "values": {"formation energy": -3.247}, "volume_above_measured_percent": -1.6}], "hybrid functionals": [{"method": "B3LYP", "program": "our DFT code", "values": {"formation energy": -3.275}, "volume_above_measured_percent": 2.0, "vCPU_hours": 0.44, "longest_run": "Our DFT code, r²SCAN single point (18 atoms, 48 k-points, spin-polarised): 32 s on 4 vCPUs (Intel Xeon)"}, {"method": "HSE06", "program": "our DFT code", "values": {"formation energy": -3.078}, "volume_above_measured_percent": -0.3, "vCPU_hours": 0.47, "longest_run": "Our DFT code, HSE06 relaxation (18 atoms, 15 k-points, 5 steps): 38 s on 16 vCPUs (AMD EPYC)"}, {"method": "HSE06+D3", "program": "our DFT code", "values": {"formation energy": -3.162}, "volume_above_measured_percent": -3.1, "vCPU_hours": 0.38, "longest_run": "Our DFT code, r²SCAN+rVV10 single point with band energies (18 atoms, 48 k-points, bands at 5 k-points): 24 s on 4 vCPUs (Intel Xeon)"}, {"method": "HSEsol", "program": "our DFT code", "values": {"formation energy": -3.146}, "volume_above_measured_percent": -3.0, "vCPU_hours": 1.6, "longest_run": "Our DFT code, HSEsol relaxation (18 atoms, 15 k-points, 7 steps): 4.2 min on 16 vCPUs (Intel Xeon)"}, {"method": "PBE0", "program": "our DFT code", "values": {"formation energy": -3.094}, "volume_above_measured_percent": -0.4, "vCPU_hours": 0.43, "longest_run": "Our DFT code, r²SCAN single point (18 atoms, 48 k-points, spin-polarised): 32 s on 4 vCPUs (Intel Xeon)"}, {"method": "r²SCAN0", "program": "our DFT code", "values": {"formation energy": -3.256}, "volume_above_measured_percent": -1.7, "vCPU_hours": 0.48, "longest_run": "Our DFT code, r²SCAN single point (18 atoms, 48 k-points, spin-polarised): 32 s on 4 vCPUs (Intel Xeon)"}, {"method": "r²SCANh", "program": "our DFT code", "values": {"formation energy": -3.233}, "volume_above_measured_percent": -1.1, "vCPU_hours": 0.44, "longest_run": "Our DFT code, r²SCAN single point (18 atoms, 48 k-points, spin-polarised): 32 s on 4 vCPUs (Intel Xeon)"}]}, "without_a_value": [{"methods": ["AM05 in VASP"], "why": "It ran, and gave no value of this that we count. Its report says: Elemental O couldn't be calculated in AM05, so there is no formation energy."}, {"methods": ["OFR2 in VASP"], "why": "Our set-up doesn't run it."}]}